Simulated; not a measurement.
{"material": "amorphous Hf₀.₇Al₀.₃O₁.₈₅ on Si", "family": "amorphous insulators on silicon, germanium and other cubic channels", "design": {"channel": "Si", "host": "Hf", "guest": "Al", "share": 0.3, "nitrogen": 0}, "what": "one periodic stack of amorphous Hf₀.₇Al₀.₃O₁.₈₅ and Si(001), with two interfaces", "formula": "Al12Hf28O90Si88", "method": "A stack is periodic, with two abrupt interfaces on Si(001), and has no native oxide, interlayer, hydrogen or fixed charge. The insulator has just enough extra anions to take the electrons of the faces' cut bonds. The insulator was melted and quenched between the faces by the learned potential PET-MAD, with every mass set to 25 u, under restraints that keep the channel whole, its back bonds free of anions, the anions apart and the film unpolarised. Then r²SCAN relaxed it for up to about eight steps at one k-point, with the channel's inner planes held, and lined up the two sides by the potentials at their atoms. The insulator's edges are medians over 6 cells of the glass alone, which PET-MAD quenched and r²SCAN relaxed. They are from PBE0 with 1/ε∞ of exact exchange, in one snapshot of PET-MAD's zero-point and 300 K vibrations. The channel's edges are HSE06's at r²SCAN's lattice, with the valence edge raised as spin–orbit coupling raises r²SCAN's. The code is our DFT code, but for the channel's lattice and spin–orbit shift and the glass's ε∞, which are VASP's.", "check_against_measurements": {"summary": "This method failed its check, against internal photoemission from one group on 12 channels and photoemission from seven groups on silicon. Between channels, a change in the insulator's conduction edge over the channel's valence edge was 0.68 eV off (root mean square), where 0.5 was allowed and predicting no change gives 0.70. A change of insulator was 0.69 eV off for electrons, against 0.64, and 0.87 for holes, against 0.92. Without silica, both were about twice as far off as predicting no change. Against internal photoemission, the conduction edges of insulators other than silica lay 0.5 eV too low on silicon, on average, and 0.5 eV too high on germanium. Barriers for holes were 0.7 eV too high on average, and Al₂O₃'s and HfO₂'s on silicon 0.9 to 2.3 eV too high. Nine of the alloy channels weren't compared, SiGe among them. The channel's gap, which the barrier for electrons subtracts, is unchecked, as are the density, the permittivity and the bonds.", "properties": {}}, "caveats": ["The potential feels no long-range field, and it sets where the ions near the interface end up, and so the interface's dipole. Melting eight pairs again in r²SCAN moved their mean barriers by up to 0.7 eV, and the standard errors leave that out.", "A stack has a gap if r²SCAN gives it over 0.3 eV at its one k-point. The others are averaged in, and the mean is unsound if they are the majority.", "By our own rule, a cell is partly crystallised if its cations' strongest Bragg peak is over half a perfect crystal's. Glassy ones have 0.15 to 0.4 of it, and some lie between.", "The hybrid's gaps of these glasses can miss those of real films by about 2 eV either way. Silica's is 9.9 eV against a measured 8.9 (Afanas'ev and Stesmans, 2000)."], "against_photoemission": "This very pair wasn't compared. In the check's Al₂Hf₂O₇ on Si, the insulator's conduction edge over the channel's valence edge is 0.76 eV below one group's measured value, and the barrier for holes is 1.77 eV above one group's measured value. This design may miss by another amount.", "this_stack": {"electron_barrier_ev": 1.282, "hole_barrier_ev": 3.98, "r2scan_gap_at_one_k_point_ev": 1.236}, "mean_of_all_stacks": {"electron_barrier_ev": 1.523, "hole_barrier_ev": 3.738, "percent_with_a_gap": 100.0}, "partly_crystallised": false, "strongest_bragg_peak_of_the_cations": 0.213, "mean_atom_of_the_channel_faces": {"bonds_to_insulator_anions": 2.0, "bonds_to_insulator_cations": 0.0, "bonds_along_the_face": 0.0, "share_with_under_four_bonds": 0.0}, "largest_force_left_ev_angstrom": 0.064, "quench_ps": 13.8, "structure_from_learned_potential": {"lattice_angstrom": [[10.88, 0.0, 0.0], [0.0, 10.88, 0.0], [0.0, 0.0, 30.301]], "sites_fractional": [["Si", 0.013, 0.0165, 0.4528], ["Si", 0.2227, 0.2208, 0.4492], ["Si", 0.0226, 0.5277, 0.4503], ["Si", 0.2379, 0.7312, 0.4493], ["Si", 0.5341, 0.0219, 0.4518], ["Si", 0.7348, 0.2326, 0.4429], ["Si", 0.5197, 0.517, 0.4513], ["Si", 0.7209, 0.7314, 0.4495], ["Si", 0.1224, 0.3739, 0.4064], ["Si", 0.3763, 0.1195, 0.4078], ["Si", 0.1251, 0.8758, 0.4074], ["Si", 0.3784, 0.6232, 0.4049], ["Si", 0.6212, 0.3765, 0.4033], ["Si", 0.8763, 0.1178, 0.403], ["Si", 0.6228, 0.8747, 0.4036], ["Si", 0.8724, 0.6273, 0.4065], ["Si", 0.9989, 0.2503, 0.3598], ["Si", 0.2509, 0.9978, 0.3609], ["Si", 0.999, 0.7521, 0.3609], ["Si", 0.2506, 0.4976, 0.3604], ["Si", 0.4951, 0.2488, 0.3602], ["Si", 0.7501, 0.9961, 0.3585], ["Si", 0.4977, 0.7503, 0.3591], ["Si", 0.7512, 0.5004, 0.3598], ["Si", 0.125, 0.125, 0.3142], ["Si", 0.375, 0.375, 0.3142], ["Si", 0.125, 0.625, 0.3142], ["Si", 0.375, 0.875, 0.3142], ["Si", 0.625, 0.125, 0.3142], ["Si", 0.875, 0.375, 0.3142], ["Si", 0.625, 0.625, 0.3142], ["Si", 0.875, 0.875, 0.3142], ["Si", 0.0, 0.0, 0.2693], ["Si", 0.25, 0.25, 0.2693], ["Si", 0.0, 0.5, 0.2693], ["Si", 0.25, 0.75, 0.2693], ["Si", 0.5, 0.0, 0.2693], ["Si", 0.75, 0.25, 0.2693], ["Si", 0.5, 0.5, 0.2693], ["Si", 0.75, 0.75, 0.2693], ["Si", 0.125, 0.375, 0.2244], ["Si", 0.375, 0.125, 0.2244], ["Si", 0.125, 0.875, 0.2244], ["Si", 0.375, 0.625, 0.2244], ["Si", 0.625, 0.375, 0.2244], ["Si", 0.875, 0.125, 0.2244], ["Si", 0.625, 0.875, 0.2244], ["Si", 0.875, 0.625, 0.2244], ["Si", 0.0, 0.25, 0.1795], ["Si", 0.25, 0.0, 0.1795], ["Si", 0.0, 0.75, 0.1795], ["Si", 0.25, 0.5, 0.1795], ["Si", 0.5, 0.25, 0.1795], ["Si", 0.75, 0.0, 0.1795], ["Si", 0.5, 0.75, 0.1795], ["Si", 0.75, 0.5, 0.1795], ["Si", 0.125, 0.125, 0.1346], ["Si", 0.375, 0.375, 0.1346], ["Si", 0.125, 0.625, 0.1346], ["Si", 0.375, 0.875, 0.1346], ["Si", 0.625, 0.125, 0.1346], ["Si", 0.875, 0.375, 0.1346], ["Si", 0.625, 0.625, 0.1346], ["Si", 0.875, 0.875, 0.1346], ["Si", 0.9996, 0.0039, 0.0894], ["Si", 0.2461, 0.2508, 0.0881], ["Si", 0.9971, 0.504, 0.0891], ["Si", 0.2493, 0.7468, 0.0891], ["Si", 0.4948, 0.0069, 0.0893], ["Si", 0.7509, 0.2489, 0.0891], ["Si", 0.4966, 0.5064, 0.0878], ["Si", 0.7448, 0.7505, 0.0887], ["Si", 0.1191, 0.3794, 0.0436], ["Si", 0.3695, 0.1268, 0.0415], ["Si", 0.1193, 0.8701, 0.0467], ["Si", 0.3681, 0.6291, 0.0389], ["Si", 0.6261, 0.3772, 0.0461], ["Si", 0.88, 0.1306, 0.0421], ["Si", 0.6178, 0.8814, 0.0452], ["Si", 0.8684, 0.623, 0.0432], ["Si", 0.9802, 0.2808, 0.9948], ["Si", 0.2516, 0.9789, 0.0008], ["Si", 0.9725, 0.7703, 0.0007], ["Si", 0.2572, 0.4775, 0.995], ["Si", 0.4799, 0.2811, 0.0016], ["Si", 0.7681, 0.9829, 0.0027], ["Si", 0.471, 0.787, 0.9986], ["Si", 0.7641, 0.4778, 0.998], ["O", 0.9121, 0.6975, 0.8553], ["O", 0.7246, 0.0412, 0.9561], ["Al", 0.0034, 0.5701, 0.8354], ["O", 0.3835, 0.572, 0.8006], ["Hf", 0.8724, 0.8625, 0.5429], ["Al", 0.4701, 0.6697, 0.7658], ["O", 0.8754, 0.0765, 0.7983], ["O", 0.6687, 0.607, 0.8555], ["O", 0.0067, 0.651, 0.626], ["O", 0.2846, 0.8817, 0.6654], ["Hf", 0.0749, 0.5952, 0.5708], ["Hf", 0.9306, 0.2486, 0.8241], ["O", 0.7137, 0.276, 0.727], ["Hf", 0.0674, 0.0813, 0.9076], ["Hf", 0.7655, 0.0411, 0.8941], ["O", 0.2463, 0.216, 0.7833], ["Hf", 0.9265, 0.9592, 0.7548], ["O", 0.0213, 0.7249, 0.9528], ["O", 0.7625, 0.5027, 0.7357], ["Hf", 0.7366, 0.7553, 0.8311], ["O", 0.4371, 0.5153, 0.9059], ["O", 0.981, 0.4988, 0.5014], ["Hf", 0.3619, 0.3393, 0.6446], ["O", 0.4529, 0.0233, 0.9172], ["Hf", 0.2178, 0.0461, 0.8126], ["O", 0.9833, 0.5267, 0.7023], ["O", 0.2762, 0.2239, 0.9059], ["O", 0.6339, 0.1327, 0.4618], ["O", 0.4944, 0.7097, 0.555], ["Hf", 0.5826, 0.8983, 0.5553], ["Al", 0.057, 0.2933, 0.6141], ["O", 0.6999, 0.8863, 0.8694], ["O", 0.5479, 0.589, 0.7207], ["O", 0.006, 0.4132, 0.854], ["O", 0.5171, 0.3671, 0.7663], ["O", 0.183, 0.946, 0.8722], ["O", 0.6784, 0.1624, 0.638], ["Hf", 0.6524, 0.3742, 0.6154], ["Al", 0.6099, 0.4241, 0.7234], ["O", 0.25, 0.7474, 0.9115], ["O", 0.7083, 0.5011, 0.5548], ["O", 0.5981, 0.0846, 0.7682], ["Al", 0.6131, 0.6606, 0.6722], ["O", 0.9469, 0.1501, 0.615], ["Hf", 0.6168, 0.2384, 0.8062], ["O", 0.2531, 0.5368, 0.5417], ["O", 0.5401, 0.3622, 0.6723], ["O", 0.2407, 0.7085, 0.5922], ["O", 0.1695, 0.0164, 0.9583], ["O", 0.9899, 0.7267, 0.5417], ["O", 0.3871, 0.9763, 0.8285], ["O", 0.5318, 0.7538, 0.9514], ["O", 0.298, 0.007, 0.7499], ["O", 0.4849, 0.96, 0.6029], ["O", 0.6237, 0.6219, 0.4654], ["Hf", 0.8482, 0.4019, 0.5335], ["Hf", 0.3441, 0.3802, 0.7948], ["Al", 0.4448, 0.9136, 0.6553], ["O", 0.5374, 0.256, 0.9533], ["O", 0.6963, 0.5333, 0.9551], ["O", 0.2986, 0.2157, 0.6849], ["Hf", 0.1952, 0.8683, 0.7234], ["O", 0.096, 0.9255, 0.7815], ["Al", 0.1204, 0.5478, 0.7335], ["O", 0.8706, 0.3789, 0.9822], ["O", 0.2125, 0.4182, 0.7429], ["O", 0.8677, 0.8749, 0.991], ["O", 0.1154, 0.123, 0.4626], ["O", 0.2563, 0.4294, 0.8503], ["Hf", 0.4719, 0.9403, 0.7685], ["O", 0.7586, 0.2733, 0.5695], ["O", 0.5264, 0.9807, 0.6989], ["Hf", 0.6658, 0.1126, 0.7009], ["O", 0.1319, 0.6272, 0.4575], ["O", 0.4523, 0.2734, 0.8372], ["O", 0.0149, 0.5943, 0.7776], ["O", 0.8092, 0.306, 0.4811], ["Al", 0.9603, 0.0316, 0.6569], ["O", 0.2747, 0.2659, 0.4968], ["Hf", 0.3031, 0.6845, 0.653], ["O", 0.6109, 0.5634, 0.6259], ["Hf", 0.1552, 0.23, 0.7235], ["O", 0.773, 0.712, 0.6779], ["O", 0.7697, 0.3251, 0.8171], ["O", 0.2191, 0.3091, 0.5978], ["Hf", 0.4601, 0.1929, 0.9], ["O", 0.4516, 0.7408, 0.8664], ["O", 0.3699, 0.3799, 0.9926], ["Al", 0.3347, 0.6848, 0.5436], ["O", 0.7432, 0.0055, 0.5626], ["O", 0.9278, 0.9039, 0.622], ["O", 0.049, 0.2469, 0.9469], ["O", 0.3111, 0.5071, 0.6539], ["O", 0.8009, 0.3885, 0.6508], ["O", 0.1966, 0.4816, 0.9446], ["Hf", 0.872, 0.6525, 0.7344], ["O", 0.6331, 0.1477, 0.8661], ["Hf", 0.3656, 0.8842, 0.8929], ["Hf", 0.1554, 0.3572, 0.8991], ["O", 0.4684, 0.3416, 0.5873], ["O", 0.9933, 0.4111, 0.5797], ["O", 0.1036, 0.1663, 0.8483], ["O", 0.9598, 0.9711, 0.5002], ["O", 0.0703, 0.0395, 0.7027], ["O", 0.482, 0.7518, 0.6573], ["O", 0.9871, 0.2769, 0.757], ["O", 0.0459, 0.3005, 0.6728], ["O", 0.2944, 0.7664, 0.4971], ["Hf", 0.0645, 0.7827, 0.894], ["O", 0.7177, 0.7711, 0.5775], ["O", 0.3682, 0.789, 0.7473], ["O", 0.5104, 0.9592, 0.4998], ["O", 0.9517, 0.9405, 0.8995], ["O", 0.9853, 0.803, 0.7057], ["O", 0.8326, 0.8037, 0.7733], ["Hf", 0.3194, 0.6083, 0.8685], ["O", 0.7612, 0.8053, 0.4941], ["O", 0.3585, 0.8813, 0.983], ["O", 0.8321, 0.0326, 0.6985], ["O", 0.1949, 0.6767, 0.7086], ["O", 0.4603, 0.4589, 0.4964], ["O", 0.1355, 0.6425, 0.8543], ["Al", 0.92, 0.7646, 0.6512], ["Hf", 0.8844, 0.3677, 0.7074], ["Hf", 0.5827, 0.6132, 0.9129], ["O", 0.5788, 0.7849, 0.7846], ["Al", 0.786, 0.1335, 0.5946], ["O", 0.8964, 0.1687, 0.8854], ["Hf", 0.3428, 0.3787, 0.5388], ["Al", 0.633, 0.6345, 0.5735]]}, "structure_after_r2scan": {"lattice_angstrom": [[10.88, 0.0, 0.0], [0.0, 10.88, 0.0], [0.0, 0.0, 30.301]], "sites_fractional": [["Si", 0.0176, 0.0154, 0.4516], ["Si", 0.2245, 0.2201, 0.4487], ["Si", 0.0263, 0.528, 0.4504], ["Si", 0.2419, 0.7293, 0.449], ["Si", 0.5366, 0.0222, 0.4524], ["Si", 0.7373, 0.2307, 0.4422], ["Si", 0.5244, 0.5162, 0.4503], ["Si", 0.7229, 0.7319, 0.449], ["Si", 0.1234, 0.3733, 0.4067], ["Si", 0.3784, 0.1192, 0.4082], ["Si", 0.1293, 0.875, 0.4074], ["Si", 0.3803, 0.6213, 0.4047], ["Si", 0.6247, 0.3756, 0.4031], ["Si", 0.8784, 0.1159, 0.4029], ["Si", 0.6236, 0.8753, 0.4039], ["Si", 0.8751, 0.6274, 0.4072], ["Si", 0.9994, 0.2501, 0.3596], ["Si", 0.2524, 0.9986, 0.3605], ["Si", 0.0008, 0.7525, 0.3608], ["Si", 0.2506, 0.4972, 0.3601], ["Si", 0.4963, 0.2489, 0.3601], ["Si", 0.7505, 0.9962, 0.3583], ["Si", 0.4986, 0.7504, 0.359], ["Si", 0.7527, 0.5015, 0.3597], ["Si", 0.125, 0.125, 0.3142], ["Si", 0.375, 0.375, 0.3142], ["Si", 0.125, 0.625, 0.3142], ["Si", 0.375, 0.875, 0.3142], ["Si", 0.625, 0.125, 0.3142], ["Si", 0.875, 0.375, 0.3142], ["Si", 0.625, 0.625, 0.3142], ["Si", 0.875, 0.875, 0.3142], ["Si", 0.0, 0.0, 0.2693], ["Si", 0.25, 0.25, 0.2693], ["Si", 0.0, 0.5, 0.2693], ["Si", 0.25, 0.75, 0.2693], ["Si", 0.5, 0.0, 0.2693], ["Si", 0.75, 0.25, 0.2693], ["Si", 0.5, 0.5, 0.2693], ["Si", 0.75, 0.75, 0.2693], ["Si", 0.125, 0.375, 0.2244], ["Si", 0.375, 0.125, 0.2244], ["Si", 0.125, 0.875, 0.2244], ["Si", 0.375, 0.625, 0.2244], ["Si", 0.625, 0.375, 0.2244], ["Si", 0.875, 0.125, 0.2244], ["Si", 0.625, 0.875, 0.2244], ["Si", 0.875, 0.625, 0.2244], ["Si", 0.0, 0.25, 0.1795], ["Si", 0.25, 0.0, 0.1795], ["Si", 0.0, 0.75, 0.1795], ["Si", 0.25, 0.5, 0.1795], ["Si", 0.5, 0.25, 0.1795], ["Si", 0.75, 0.0, 0.1795], ["Si", 0.5, 0.75, 0.1795], ["Si", 0.75, 0.5, 0.1795], ["Si", 0.125, 0.125, 0.1346], ["Si", 0.375, 0.375, 0.1346], ["Si", 0.125, 0.625, 0.1346], ["Si", 0.375, 0.875, 0.1346], ["Si", 0.625, 0.125, 0.1346], ["Si", 0.875, 0.375, 0.1346], ["Si", 0.625, 0.625, 0.1346], ["Si", 0.875, 0.875, 0.1346], ["Si", 0.9996, 0.0041, 0.0897], ["Si", 0.247, 0.2507, 0.0883], ["Si", 0.9988, 0.5026, 0.0894], ["Si", 0.2505, 0.7461, 0.0893], ["Si", 0.4966, 0.0048, 0.0893], ["Si", 0.7522, 0.2484, 0.0892], ["Si", 0.4977, 0.5059, 0.0879], ["Si", 0.7458, 0.7499, 0.0886], ["Si", 0.1207, 0.3788, 0.0432], ["Si", 0.3722, 0.1272, 0.0422], ["Si", 0.1206, 0.8701, 0.0478], ["Si", 0.3698, 0.6284, 0.0383], ["Si", 0.6288, 0.3781, 0.0464], ["Si", 0.882, 0.1313, 0.0416], ["Si", 0.6199, 0.8806, 0.044], ["Si", 0.8721, 0.6232, 0.0438], ["Si", 0.9818, 0.2825, 0.9943], ["Si", 0.2519, 0.9812, 0.003], ["Si", 0.9774, 0.7694, 0.0016], ["Si", 0.262, 0.4746, 0.9953], ["Si", 0.4844, 0.2795, 0.0026], ["Si", 0.7733, 0.9812, 0.0028], ["Si", 0.4694, 0.7883, 0.9983], ["Si", 0.7673, 0.4799, 0.9992], ["O", 0.925, 0.6893, 0.8556], ["O", 0.7327, 0.0374, 0.9551], ["Al", 0.0166, 0.5633, 0.8351], ["O", 0.3987, 0.5613, 0.8008], ["Hf", 0.8799, 0.8577, 0.5417], ["Al", 0.4849, 0.6596, 0.766], ["O", 0.8906, 0.0659, 0.7983], ["O", 0.6808, 0.6001, 0.8567], ["O", 0.0203, 0.6419, 0.6251], ["O", 0.2983, 0.875, 0.6669], ["Hf", 0.0831, 0.5877, 0.5685], ["Hf", 0.9438, 0.2419, 0.8242], ["O", 0.7257, 0.2661, 0.727], ["Hf", 0.0741, 0.0749, 0.9082], ["Hf", 0.7759, 0.0321, 0.8937], ["O", 0.2582, 0.2052, 0.7835], ["Hf", 0.9417, 0.9483, 0.7551], ["O", 0.0297, 0.7232, 0.9538], ["O", 0.7758, 0.494, 0.7358], ["Hf", 0.7508, 0.7456, 0.8314], ["O", 0.4506, 0.5094, 0.906], ["O", 0.9874, 0.4968, 0.5022], ["Hf", 0.3736, 0.3324, 0.6437], ["O", 0.4626, 0.021, 0.9185], ["Hf", 0.2337, 0.0363, 0.815], ["O", 0.9971, 0.5175, 0.7024], ["O", 0.2893, 0.2215, 0.9074], ["O", 0.6356, 0.134, 0.4628], ["O", 0.5029, 0.7033, 0.5547], ["Hf", 0.5928, 0.8925, 0.5547], ["Al", 0.0672, 0.2869, 0.6141], ["O", 0.7109, 0.8737, 0.8706], ["O", 0.5619, 0.5801, 0.7207], ["O", 0.018, 0.4061, 0.8534], ["O", 0.5293, 0.3574, 0.7661], ["O", 0.196, 0.9394, 0.8755], ["O", 0.6901, 0.152, 0.639], ["Hf", 0.6627, 0.3684, 0.6148], ["Al", 0.6231, 0.4143, 0.7232], ["O", 0.2609, 0.7359, 0.9125], ["O", 0.718, 0.4942, 0.5547], ["O", 0.6119, 0.0749, 0.7697], ["Al", 0.6241, 0.6519, 0.6716], ["O", 0.9582, 0.1426, 0.6159], ["Hf", 0.6281, 0.2303, 0.8063], ["O", 0.2628, 0.5311, 0.5417], ["O", 0.5524, 0.3552, 0.672], ["O", 0.2504, 0.7045, 0.5912], ["O", 0.1683, 0.0192, 0.961], ["O", 0.9974, 0.7224, 0.5416], ["O", 0.402, 0.9657, 0.8307], ["O", 0.5185, 0.7628, 0.9476], ["O", 0.3152, 0.9972, 0.7522], ["O", 0.499, 0.9517, 0.6038], ["O", 0.6265, 0.622, 0.4653], ["Hf", 0.856, 0.3941, 0.533], ["Hf", 0.3562, 0.3705, 0.795], ["Al", 0.4586, 0.905, 0.656], ["O", 0.5459, 0.253, 0.9547], ["O", 0.6975, 0.5441, 0.9577], ["O", 0.311, 0.2109, 0.6852], ["Hf", 0.214, 0.8588, 0.7252], ["O", 0.1113, 0.918, 0.7825], ["Al", 0.1339, 0.5396, 0.7336], ["O", 0.8722, 0.381, 0.9813], ["O", 0.2248, 0.4093, 0.743], ["O", 0.8719, 0.8724, 0.9903], ["O", 0.1167, 0.1239, 0.4637], ["O", 0.2674, 0.4212, 0.85], ["Hf", 0.4868, 0.9309, 0.771], ["O", 0.7704, 0.2656, 0.5701], ["O", 0.5394, 0.9707, 0.7002], ["Hf", 0.6786, 0.1018, 0.7013], ["O", 0.135, 0.6273, 0.4592], ["O", 0.4635, 0.2656, 0.8374], ["O", 0.0294, 0.5871, 0.7775], ["O", 0.8136, 0.3028, 0.4806], ["Al", 0.9725, 0.023, 0.6576], ["O", 0.28, 0.2655, 0.4962], ["Hf", 0.3119, 0.6786, 0.6517], ["O", 0.6207, 0.5562, 0.6251], ["Hf", 0.1675, 0.2219, 0.7237], ["O", 0.7845, 0.7019, 0.6769], ["O", 0.7821, 0.3148, 0.8169], ["O", 0.2292, 0.3028, 0.5986], ["Hf", 0.4726, 0.1884, 0.901], ["O", 0.462, 0.7318, 0.8656], ["O", 0.3743, 0.377, 0.9919], ["Al", 0.3433, 0.6803, 0.5426], ["O", 0.7526, 0.999, 0.5632], ["O", 0.9391, 0.8968, 0.6222], ["O", 0.0526, 0.2467, 0.9465], ["O", 0.3274, 0.5021, 0.6526], ["O", 0.8099, 0.3813, 0.6513], ["O", 0.2051, 0.4782, 0.9438], ["Hf", 0.8854, 0.6444, 0.7332], ["O", 0.6442, 0.14, 0.8663], ["Hf", 0.3838, 0.8699, 0.8991], ["Hf", 0.1656, 0.3498, 0.8998], ["O", 0.4798, 0.3336, 0.5868], ["O", 0.0031, 0.4027, 0.5794], ["O", 0.1166, 0.1597, 0.8494], ["O", 0.9649, 0.9659, 0.4989], ["O", 0.0825, 0.032, 0.7034], ["O", 0.4923, 0.7428, 0.6577], ["O", 0.9989, 0.2694, 0.7573], ["O", 0.0579, 0.293, 0.6729], ["O", 0.3014, 0.7628, 0.4966], ["Hf", 0.0774, 0.7762, 0.8949], ["O", 0.7271, 0.7637, 0.5774], ["O", 0.3815, 0.7793, 0.7496], ["O", 0.5155, 0.9607, 0.5011], ["O", 0.9606, 0.9327, 0.8991], ["O", 0.996, 0.7933, 0.705], ["O", 0.8482, 0.7929, 0.7738], ["Hf", 0.3302, 0.5985, 0.868], ["O", 0.7613, 0.8042, 0.4946], ["O", 0.3563, 0.8829, 0.9828], ["O", 0.8447, 0.0227, 0.6993], ["O", 0.2084, 0.6682, 0.7086], ["O", 0.4696, 0.4565, 0.4962], ["O", 0.1475, 0.6355, 0.8548], ["Al", 0.9319, 0.7555, 0.6499], ["Hf", 0.8966, 0.3594, 0.7072], ["Hf", 0.5887, 0.6163, 0.9125], ["O", 0.5937, 0.7743, 0.7852], ["Al", 0.7968, 0.1256, 0.5953], ["O", 0.9055, 0.1607, 0.8847], ["Hf", 0.354, 0.3741, 0.5378], ["Al", 0.6418, 0.6282, 0.5726]]}, "definitions": "The barrier for holes is the channel's valence edge less the insulator's, and that for electrons is the insulator's conduction edge less the channel's. By our own rule, the glass's valence edge passes over one filled level for every 20 anions, which in oxides usually puts it 0.2 to 0.7 eV under the highest, and with nitrogen can put it further. Its conduction edge passes over up to as many empty levels that are spread over fewer than ten atoms.", "run_times": ["r²SCAN and HSE06 on the channel's crystal in our DFT code (8 atoms): 26 s on 16 vCPUs (Intel Xeon).", "melt, quench and vibrations of the glass with PET-MAD, 6 runs (114 atoms): 2,317 to 2,909 s each on 4 vCPUs (AMD EPYC).", "r²SCAN relaxation of the glass in our DFT code, 6 runs (114 atoms): 196 to 564 s each on 16 vCPUs (AMD EPYC, Intel Xeon).", "levels of the glass in our DFT code, once with HSE06 and twice with dielectric-dependent PBE0, 6 runs (114 atoms): 466 to 752 s each on 16 vCPUs (AMD EPYC).", "melt and quench of the insulator on the channel with PET-MAD, 10 runs (218 atoms): 1,031 to 1,303 s each on 16 vCPUs (AMD EPYC).", "r²SCAN relaxation of the stack in our DFT code, 10 runs (218 atoms): 141 to 292 s each on 16 vCPUs (AMD EPYC, Intel Xeon)."]}